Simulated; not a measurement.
{"formula": "GeSe", "space_group": "Pmmn", "property": "infrared spectrum", "method": {"name": "r²SCAN, from the harmonic vibrations at Γ and the Born charges", "program": "dft", "known_error": "In our tests of r²SCAN on 200 measured infrared and Raman lines of 41 crystals, half of the frequencies were within 1.6% and nine in ten within 7%, soft ones worst, but no intensity was compared with a measurement."}, "notes": ["By symmetry, the optical modes are 2Ag + 2B2g + 2B3g, seen in Raman spectra alone; and B1u + B2u + B3u, seen in infrared spectra alone.", "Only a few kinds of bond are examined in naming a mode's motion, so it may also stretch others.", "The lines are at their harmonic, transverse frequencies, and a negative one is imaginary. Stability away from Γ wasn't calculated. Intensities are areas, averaged over directions and for a mole of the formula as it's written. A relative one has the largest as 100, and is null where symmetry forbids the line. Brackets give the direction of the field that is absorbed. Only the main shares of the kinetic energy are given."], "caution": "Some of these results are doubtful; see the notes after them.", "structure": {"origin_choice": 2, "cell": {"a": 3.895, "b": 5.701, "c": 4.275}, "sites": [["Ge", "2a", 0.25, 0.25, 0.1815], ["Se", "2b", 0.25, 0.75, 0.2195]], "relaxed_in": "r²SCAN", "starting_structure": "a calculated one from the Alexandria database"}, "values": {"infrared_active_lines": 3, "strongest_line_cm-1": null}, "ground_state": {"method": "r²SCAN", "program": "dft", "energy_above_hull_meV_per_atom": 85, "magnetic_order": "none"}, "notes_on_the_results": {"notes": ["In r²SCAN the least direct gap is only 0.27 eV, under our limit of 0.3 eV, below which the response to a field may not be converged. So the spectrum's numbers are only as calculated, and the instability is unsure too. None but the number of lines counts as a value.", "The mode at 100i cm⁻¹ would give the strongest line if its frequency were real.", "The Born charges, as means over directions and each element's atoms, are 4.47 for Ge and −4.47 for Se. A line's dipole needn't follow from the mean Born charges, since their principal values run from 2.36 to 6.54 for Ge and from −6.54 to −2.36 for Se.", "An imaginary frequency means that in r²SCAN the crystal would distort along that vibration. Moving the atoms along the vibration at 100i cm⁻¹ would lower the space group to Pmn2_1.", "The highest longitudinal wave lies at 207 cm⁻¹.", "The remaining notes are on the crystal's structure and ground state.", "Another structure of this formula, one from Alexandria in space group R-3m, lies 82 meV per atom below the crystal.", "Another structure of this formula, a measured one (COD 1528768) in space group Pnma, lies 49 meV per atom below the crystal.", "In r²SCAN, a gap as narrow as this crystal's is often half the real one, or less."]}, "run_times": {"this_property": ["r²SCAN DFPT Γ-point phonons, permittivity and Born charges with their ground state (4 atoms, 420 k-points, further k-points of its own for the field's response): 91 s on 16 vCPUs (Intel Xeon)."]}}